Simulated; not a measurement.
{"formula": "K6InSb3", "space_group": "P1", "property": "relaxed structure and formation energy", "method": {"name": "r²SCAN+rVV10", "program": "dft"}, "notes": ["A learned potential took the relaxation's first steps, and DFT finished it. No distortion of lower symmetry was looked for, except any that an order of spins or orbitals brings, so the crystal may be unstable against one.", "The values with spin–orbit coupling rest on a further run, with no atom moved. All the others leave it out.", "The hull is built from a list of measured and predicted phases of these elements, in the same method. Most of those were relaxed by a learned potential and then loosely by DFT, which in a few left the potential's cell as it was.", "A label such as K1 counts that element's sites, in the structure's order.", "The formation energy is relative to bcc K, fcc In and rhombohedral Sb.", "Our list of phases has no other structure of this formula, so none was compared.", "Without spin–orbit coupling, a narrow gap in r²SCAN+rVV10 of a compound of Sb, Te, Hg or Tl can be too wide as well as too narrow.", "With spin–orbit coupling a gap in r²SCAN+rVV10 is usually too narrow, so it needn't be nearer the real one than the gap without."], "values": {"formation_energy_eV_per_atom": -0.58, "energy_above_hull_meV_per_atom": 0, "cohesive_energy_eV_per_atom": 2.24, "band_gap_eV": 1.08, "gap_is_direct": false, "least_direct_gap_eV": 1.11, "density_g_per_cm3": 2.96, "volume_Å3_per_atom": 40.09, "magnetic_order": "none", "formation_energy_with_spin_orbit_eV_per_atom": -0.582, "band_gap_with_spin_orbit_eV": 0.98, "least_direct_gap_with_spin_orbit_eV": 0.99, "dimensions_of_bonding": 3, "is_polar": true, "nearest_neighbours_Å": {"In–Sb": 2.79, "K–Sb": 3.4, "K–K": 3.44}, "neighbours": {"K1": "4 Sb at 3.53 to 3.67 Å and 7 K at 3.63 to 4.18 Å", "K2": "4 Sb at 3.40 to 3.75 Å and 8 K (2 at 3.62 and 6 at 4.11 to 4.25 Å)", "K3, K5 and K12": "4 Sb at 3.53 to 3.78 Å, 5 K at 3.62 to 4.25 Å and 1 In at 3.83 to 3.91 Å", "K4": "5 K (3 at 3.62 to 3.63 and 2 at 4.12 to 4.16 Å), 5 Sb at 3.64 to 4.16 Å and 1 In at 3.92 Å", "K6": "4 Sb (2 at 3.50, 1 at 3.56 and 1 at 3.69 Å), 6 K at 3.79 to 4.16 Å and 1 In at 3.90 Å", "K7": "5 K at 3.44 to 4.02 Å, 4 Sb at 3.52 to 3.88 Å and 2 In at 3.67 and 3.80 Å", "K8": "4 Sb at 3.52 to 3.91 Å, 2 In at 3.64 and 3.74 Å and 7 K at 3.77 to 4.40 Å [1 more Sb at 4.62 Å]", "K9": "4 Sb at 3.50 to 3.69 Å, 5 K at 3.77 to 4.12 Å and 1 In at 3.88 Å", "K10": "7 K (1 at 3.44 and 6 at 3.94 to 4.16 Å) and 4 Sb at 3.53 to 3.79 Å", "K11": "4 Sb at 3.57 to 3.69 Å, 6 K at 3.86 to 4.30 Å and 1 In at 3.91 Å", "In1": "3 Sb (1 at 2.80, 1 at 2.81 and 1 at 2.82 Å) and 6 K at 3.64 to 3.92 Å", "In2": "3 Sb (2 at 2.79 and 1 at 2.83 Å) and 5 K at 3.67 to 3.91 Å", "Sb1": "1 In at 2.82 Å and 9 K at 3.53 to 4.16 Å", "Sb2, Sb3, Sb4, Sb5 and Sb6": "1 In at 2.79 to 2.83 Å and 8 K at 3.40 to 4.12 Å [more K from 4.62 Å]"}, "lowest_mixture_of_other_formulas": [{"formula": "K3InSb2", "space_group": "Ibam", "share_of_atoms": 0.6, "formation_energy_eV_per_atom": -0.564, "structure_is_by_analogy": true}, {"formula": "K3Sb", "space_group": "P6_3/mmc", "share_of_atoms": 0.4, "formation_energy_eV_per_atom": -0.551, "structure_is_from": "the Materials Project"}], "energy_above_that_mixture_meV_per_atom": -21}, "structure": {"cell": {"a": 9.584, "b": 9.617, "c": 10.494, "alpha": 72.46, "beta": 81.04, "gamma": 60.39}, "sites": [["K", "1a", 0, 0, 0], ["K", "1a", 0.0103, 0.7555, 0.7277], ["K", "1a", 0.0662, 0.4661, 0.4691], ["K", "1a", 0.1087, 0.3223, 0.8292], ["K", "1a", 0.3263, 0.8979, 0.4914], ["K", "1a", 0.3546, 0.6096, 0.2628], ["K", "1a", 0.3851, 0.6361, 0.8721], ["K", "1a", 0.5993, 0.1182, 0.8556], ["K", "1a", 0.6372, 0.1412, 0.4875], ["K", "1a", 0.6938, 0.6439, 0.9942], ["K", "1a", 0.7098, 0.8524, 0.2683], ["K", "1a", 0.9649, 0.2447, 0.2677], ["In", "1a", 0.342, 0.2819, 0.1253], ["In", "1a", 0.6785, 0.4523, 0.6229], ["Sb", "1a", 0.0564, 0.5847, 0.0993], ["Sb", "1a", 0.3399, 0.9944, 0.114], ["Sb", "1a", 0.3713, 0.4832, 0.6119], ["Sb", "1a", 0.6369, 0.2754, 0.1265], ["Sb", "1a", 0.7036, 0.7242, 0.6373], ["Sb", "1a", 0.9566, 0.15, 0.6356]], "relaxed_in": "r²SCAN+rVV10", "before_relaxation": {"source": "a guess, made by putting other elements into another crystal's structure, and relaxing or resizing it with learned potentials", "space_group": "P1", "cell": {"a": 9.628, "b": 9.694, "c": 10.625, "alpha": 72.52, "beta": 81.08, "gamma": 60.34}, "sites": [["K", "1a", 0, 0, 0], ["K", "1a", 0.0035, 0.7606, 0.7209], ["K", "1a", 0.0604, 0.4682, 0.4657], ["K", "1a", 0.1009, 0.3282, 0.8292], ["K", "1a", 0.3213, 0.8984, 0.4903], ["K", "1a", 0.3516, 0.6129, 0.2616], ["K", "1a", 0.3813, 0.6312, 0.8688], ["K", "1a", 0.5993, 0.125, 0.8567], ["K", "1a", 0.6318, 0.1443, 0.4855], ["K", "1a", 0.6878, 0.6513, 0.9909], ["K", "1a", 0.7052, 0.8582, 0.2654], ["K", "1a", 0.9621, 0.248, 0.2652], ["In", "1a", 0.3388, 0.2858, 0.1232], ["In", "1a", 0.6736, 0.4548, 0.619], ["Sb", "1a", 0.0513, 0.5876, 0.097], ["Sb", "1a", 0.3368, 0.9986, 0.1116], ["Sb", "1a", 0.367, 0.4828, 0.6086], ["Sb", "1a", 0.634, 0.279, 0.1271], ["Sb", "1a", 0.6968, 0.7275, 0.634], ["Sb", "1a", 0.9553, 0.1529, 0.6346]]}}, "notes_on_the_results": {"notes": ["The relaxed crystal is itself among the listed phases, one built by analogy with a form of K₆InP₃.", "No moments survive from a start with parallel spins.", "The band gap is indirect, from a point near k = (−0.3, 0.35, 0.41) to Γ. The least direct gap lies at Γ. Here k is in the reciprocal axes of the conventional cell."], "on_the_method": {"known_error": "On compounds with a large volume per atom in our tests, it missed measured formation enthalpies by 0.06 eV per atom and volumes by 1.7% on average. Its competing phases and elements may have used any of our builds. Put on one zero, their energies agreed within 0.13 meV per atom in nine of ten, but about one magnetic run in fifty ended in another state."}}, "run_times": {"relaxation_and_ground_state": ["The learned potential PET-MAD, first guess at the structure, which DFT may not use (20 atoms): 10 s on 4 vCPUs (Intel Xeon).", "r²SCAN+rVV10 single point (20 atoms, 18 k-points, spin-polarised): 32 s on 16 vCPUs (Intel Xeon).", "r²SCAN+rVV10 single point (20 atoms, 8 k-points): 31 s on 4 vCPUs (Intel Xeon).", "r²SCAN+rVV10 relaxation, 2 runs (20 atoms): 29 s (18 k-points, 6 steps) and 37 s (60 k-points, 2 steps) on 16 vCPUs (Intel Xeon).", "r²SCAN+rVV10 single point with band energies, 2 runs (20 atoms, 18 k-points): 24 s (bands at 22 k-points) and 54 s (bands at 65 k-points) on 16 vCPUs (Intel Xeon).", "r²SCAN+rVV10+SOC single point with band energies, 2 runs (20 atoms, 8 k-points): 56 s (bands at 11 k-points) and 1.8 min (with a search for the band edges over many further k-points) on 16 vCPUs (Intel Xeon).", "Together these used 93 vCPU-minutes."]}}